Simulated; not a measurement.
{"formula": "K2TlVSe4", "space_group": "I-42m", "property": "electric field gradients and quadrupole couplings", "method": {"name": "r²SCAN+rVV10", "program": "dft", "known_error": "In our tests on 74 crystals, 83 quadrupole couplings of various elements lay typically 10% from the measured ones, and within 25% four times in five, though small ones can be far off."}, "notes": ["The gradients are for atoms at rest. Vzz is the tensor's principal value of largest size. A coupling is the size of eQVzz/h, for the isotope's tabulated quadrupole moment Q (Stone, IAEA, INDC(NDS)-0833, 2021).", "Spin–orbit coupling is left out, which can move the gradients at and beside Tl. In our tests it moved some heavy elements' by next to nothing, and Bi's in Bi₂Se₃ by over half.", "We haven't compared a gradient at Tl with measurement, so the known error doesn't cover it.", "The remaining notes are on the crystal's structure and ground state.", "The gap in r²SCAN+rVV10 is typically 20 to 30% too narrow, by our tests."], "structure": {"cell": {"a": 7.832, "c": 7.693}, "sites": [["K", "4c", 0, 0.5, 0], ["Tl", "2a", 0, 0, 0], ["V", "2b", 0, 0, 0.5], ["Se", "8i", 0.1646, 0.1646, 0.3201]], "relaxed_in": "r²SCAN+rVV10", "starting_structure": "a calculated one from the Open Quantum Materials Database"}, "values": {"sites": {"K": {"Vzz_1e21_V_per_m2": -2.45, "asymmetry": 0.19, "isotope": "39K", "quadrupole_coupling_size_MHz": 3.58, "highest_NQR_line_MHz": 1.8}, "Tl": {"Vzz_1e21_V_per_m2": -13.3, "asymmetry": 0.0}, "V": {"Vzz_1e21_V_per_m2": -2.88, "asymmetry": 0.0, "Vzz_axis": "along c", "isotope": "51V", "quadrupole_coupling_size_MHz": 3.62, "highest_NQR_line_MHz": 0.777}, "Se": {"Vzz_1e21_V_per_m2": 7.03, "asymmetry": 0.57}}}, "ground_state": {"method": "r²SCAN+rVV10", "program": "dft", "energy_above_hull_meV_per_atom": 19, "magnetic_order": "none"}, "notes_on_the_results": {"notes": ["By Löwdin's projections, V's d orbitals hold 3.73 electrons, and dxy + dx²−y² − (dxz + dyz)/2 − dz² is −0.10, with z along the axis of Vzz. These counts move charge from anions to cations, so they compare only between sites with like neighbours, and to about 0.03 electron. A positive imbalance makes Vzz more positive, but uneven p orbitals, which aren't counted, often outweigh it."]}, "run_times": {"this_property": ["r²SCAN+rVV10 single point with electric field gradients (8 atoms, 192 k-points): 44 s on 4 vCPUs (Intel Xeon).", "r²SCAN+rVV10 single point (8 atoms, 192 k-points): 48 s on 4 vCPUs (Intel Xeon).", "Together these used 6.1 vCPU-minutes."]}}